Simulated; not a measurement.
{"formula": "Na5GdMo4O16", "space_group": "I4_1/a", "property": "electric field gradients and quadrupole couplings", "method": {"name": "r²SCAN", "program": "dft", "known_error": "In our tests on 74 crystals, none a known magnet or with a U, 83 quadrupole couplings lay typically 10% from the measured ones, but small ones can be far off, and in four salts with nearly degenerate d orbitals Fe's Mössbauer splittings were mostly 1.6 to 3 times too large."}, "notes": ["The gradients are for atoms at rest. Vzz is the tensor's principal value of largest size. A coupling is the size of eQVzz/h, for the isotope's tabulated quadrupole moment Q (Stone, IAEA, INDC(NDS)-0833, 2021). A site's number counts its element's sites in the structure's order.", "Spin–orbit coupling is left out, which can move the gradients at and beside Gd. In our tests it moved some heavy elements' by next to nothing, and Bi's in Bi₂Se₃ by over half.", "The gradient at Gd is less sure than the known error says: in our tests on three metals, Gd's was 0.4 to 1.6 times the measured one.", "The gradients are those of the magnetic state, whose order, uneven filling of the orbitals or slight distortion can give a site a gradient or an asymmetry that the structure's symmetry forbids. Where it makes a site's atoms differ, the largest is given. An NQR line leaves out the hyperfine field of that order, which would split it.", "The remaining notes are on the crystal's structure and ground state.", "In a wide-gap oxide of Ti, V, Nb, Ta, Mo or W, the gap in r²SCAN is typically 0 to 15% below the measured edge of absorption, by our tests.", "r²SCAN can choose the wrong magnetic order, or give one to a crystal that really has none."], "caution": "Some of these results are doubtful; see the notes after them.", "structure": {"origin_choice": 2, "cell": {"a": 11.432, "c": 11.368}, "sites": [["Na", "4a", 0, 0.25, 0.125], ["Na", "16f", 0.1215, 0.0459, 0.843], ["Gd", "4b", 0, 0.25, 0.625], ["Mo", "16f", 0.0943, 0.0686, 0.3611], ["O", "16f", 0.0297, 0.3983, 0.2746], ["O", "16f", 0.061, 0.3636, 0.7913], ["O", "16f", 0.0838, 0.4313, 0.562], ["O", "16f", 0.1803, 0.4656, 0.9822]], "relaxed_in": "r²SCAN", "starting_structure": "a calculated one from the Materials Project"}, "values": {"sites": {"Na1": {"Vzz_1e21_V_per_m2": -1.01, "asymmetry": 0.0, "Vzz_axis": "along c", "isotope": "23Na", "quadrupole_coupling_size_MHz": 2.54, "highest_NQR_line_MHz": 1.27}, "Na2": {"Vzz_1e21_V_per_m2": -0.82, "asymmetry": 0.96, "Vzz_axis": "towards a neighbouring O", "isotope": "23Na", "quadrupole_coupling_size_MHz": 2.06, "highest_NQR_line_MHz": 1.18}, "Gd": {"Vzz_1e21_V_per_m2": -4.1, "asymmetry": 0.0, "isotope": "155Gd", "quadrupole_coupling_size_MHz": 126, "highest_NQR_line_MHz": 63.0}, "Mo": {"Vzz_1e21_V_per_m2": -6.6, "asymmetry": 0.2, "isotope": "95Mo", "quadrupole_coupling_size_MHz": 3.51, "highest_NQR_line_MHz": 1.05}, "O1": {"Vzz_1e21_V_per_m2": 1.74, "asymmetry": 0.58, "isotope": "17O", "quadrupole_coupling_size_MHz": 1.07, "highest_NQR_line_MHz": 0.305}, "O2": {"Vzz_1e21_V_per_m2": 2.81, "asymmetry": 0.23, "isotope": "17O", "quadrupole_coupling_size_MHz": 1.74, "highest_NQR_line_MHz": 0.516}, "O3": {"Vzz_1e21_V_per_m2": 2.98, "asymmetry": 0.33, "isotope": "17O", "quadrupole_coupling_size_MHz": 1.85, "highest_NQR_line_MHz": 0.542}, "O4": {"Vzz_1e21_V_per_m2": 1.35, "asymmetry": 0.61, "isotope": "17O", "quadrupole_coupling_size_MHz": 0.835, "highest_NQR_line_MHz": 0.235}}}, "ground_state": {"method": "r²SCAN", "program": "dft", "energy_above_hull_meV_per_atom": 0, "magnetic_order": "ferromagnetic", "kind_of_order_is_decided_in_this_method": false}, "notes_on_the_results": {"notes": ["Where the asymmetry is near 1, Vzz's sign and axis say little.", "The remaining notes are on the crystal's structure and ground state.", "The magnetic order is undecided, since the lowest states are too close to rank with confidence."]}, "run_times": {"this_property": ["r²SCAN single point with electric field gradients (52 atoms, 4×4×4 k-mesh, spin-polarised): 99 s on 16 vCPUs (AMD EPYC)."]}}